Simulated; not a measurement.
{"material": "amorphous GeO₂", "defect": "Rh in place of Ge", "method": "These results are calculated by density functional theory, in the hybrid HSE06 unless a key names another functional. The film is modelled by 6 periodic cells, with no surface, which were chosen from 11 for a low energy and a wide gap. First the learned potential PET-MAD-S 1.6 quenched them from the melt at about 60 K/ps, with springs to keep hot anions from pairing. r²SCAN then aged each by keeping whichever of over 100 local disturbances lowered it, and r²SCAN+rVV10 relaxed it to zero stress. Plain r²SCAN then relaxed its atoms once more. Each site is a random Ge atom of a cell. The film only relaxes about the defect, and isn't melted or annealed with it, so an impurity that was there during growth may be bonded otherwise. Our plane-wave PAW DFT code relaxed each charge at fixed volume and spin, first in r²SCAN (500 eV) from distorted starts and from the neighbouring charges' structures, and then in HSE06 (450 eV) from the best of those, at the k-point (¼, ¼, ¼), with Γ too for the band edges. Spin–orbit coupling and zero-point motion are left out. Charged cells have Kumagai and Oba's correction, and vertical levels that of Gake et al., both in our own code, with the film's dielectric constants from perturbation theory in r²SCAN, at Γ in one to three of its cells.", "known_error": "In our tests, mostly on vacancies, H and main-group guests in oxides and nitrides, a site's thermodynamic level in HSE06 moved by 0.05 eV in VASP at the same structures (root mean square), by 0.2 in a cell four times as large, and by 0.2 with 60% more starts, which moved a mean of six sites by 0.1. Most hardly moved, and a few by 1 eV or more. Those starts moved HSE06's vertical levels by 0.4 eV, and formation energies in both HSE06 and r²SCAN by 0.2, apart from two sites in Si₃N₄. Where we compared them, HSE06's gaps of such cells lay from about 1.5 eV under measured ones (SiO₂ and AlN) to about 1 over (Nb₂O₅), so whether a level near an edge is in a real film's gap isn't settled.", "check_against_measurements": "In HSE06, eleven vertical levels in amorphous oxides were 0.9 eV from measured absorption, photoemission and detrapping energies (root mean square), which misses our bar of 0.6, though an absorption also has the attraction that these leave out. The error in a change was 1.2 eV, against 2.1 for predicting none. HSE06's thermodynamic levels in two silicate glasses failed against redox potentials in melts: under 80% of pairs were in order, and changes were worse than predicting none. A melt compensates each charge and these cells don't, and the errors follow the defect's charge, by about 1 eV for each unit.", "definitions": "A level is the Fermi level at which two relaxed charges are equal in energy, whatever barrier lies between them. A vertical level keeps the atoms of its first charge, and has no attraction between electron and hole. Each method's edges are its own highest filled and lowest empty levels of the same cell with nothing added. They can be tail states, and they and the film's own traps can lie on the miscoordinated atoms that a fast quench leaves. U is the level at which a charge gains an electron less that at which it loses one. It is given only at sites where every carrier is on or beside the defect, and the spin on the Rh changes in both steps with no bond between anions made or broken, so its mean needn't be the difference of the mean levels. A carrier counts as spread if under about half of it lies in a sphere of 15 atoms' volume. So small a cell can't hold a shallow, hydrogen-like state. A state with no unpaired electron is spin-restricted. Each method has its own state of each charge, which is the lowest that it found, except that one with a spread carrier has to be 0.7 eV lower to count, and one with a carrier trapped elsewhere 0.5 eV. Charges that weren't tried can be lower, as the film itself can trap further carriers. A bond is any contact within 0.45 Å of the covalent radii's sum that no third atom bridges at over 80°. Formation energies have the Fermi level at the method's own valence edge, and exchange atoms with fcc Rh and Ge. They leave out what the glass itself gained, where undoing the defect shows a gain. If the Rh held all the change, its formal valence would be the charge plus 4.", "charges_tried": ["+1", "0", "−1", "−2"], "charges_left_out_as_too_large_for_the_cell": ["−3"], "sites": 6, "levels": [{"charges": "+1/0", "above_valence_edge_in_hse06_ev": {"mean": 1.61, "standard_deviation": 0.19, "sites": 6}, "below_conduction_edge_in_hse06_ev": {"mean": 3.62, "standard_deviation": 0.15, "sites": 6}, "above_valence_edge_by_site_in_hse06_ev": [1.73, 1.75, 1.46, 1.31, 1.61, 1.77], "above_valence_edge_in_r2scan_ev": {"mean": 0.99, "standard_deviation": 0.2, "sites": 6}}, {"charges": "0/−1", "above_valence_edge_in_hse06_ev": {"mean": 3.3, "standard_deviation": 0.21, "sites": 6}, "below_conduction_edge_in_hse06_ev": {"mean": 1.92, "standard_deviation": 0.18, "sites": 6}, "above_valence_edge_by_site_in_hse06_ev": [3.54, 3.28, 3.01, 3.22, 3.23, 3.55], "above_valence_edge_in_r2scan_ev": {"mean": 2.66, "standard_deviation": 0.2, "sites": 6}}, {"charges": "−1/−2", "above_valence_edge_in_hse06_ev": {"mean": 4.96, "standard_deviation": 0.44, "sites": 6}, "below_conduction_edge_in_hse06_ev": {"mean": 0.26, "standard_deviation": 0.4, "sites": 6}, "above_valence_edge_by_site_in_hse06_ev": [5.53, 4.89, 4.29, 5.23, 4.68, 5.17], "above_valence_edge_in_r2scan_ev": {"mean": 4.17, "standard_deviation": 0.44, "sites": 6}, "notes_on_hse06": ["At 3 of the 6 sites it lies above the conduction edge, so charge −2 is at best metastable."]}], "vertical_levels": [{"from_charge": "+1", "to_charge": "0", "above_valence_edge_in_hse06_ev": {"mean": 2.96, "standard_deviation": 0.21, "sites": 6}, "below_conduction_edge_in_hse06_ev": {"mean": 2.26, "standard_deviation": 0.18, "sites": 6}, "above_valence_edge_by_site_in_hse06_ev": [3.11, 3.09, 2.56, 2.91, 2.99, 3.1]}, {"from_charge": "0", "to_charge": "+1", "above_valence_edge_in_hse06_ev": {"mean": 0.38, "standard_deviation": 0.3, "sites": 6}, "below_conduction_edge_in_hse06_ev": {"mean": 4.85, "standard_deviation": 0.24, "sites": 6}, "above_valence_edge_by_site_in_hse06_ev": [0.68, 0.43, 0.15, -0.1, 0.48, 0.61], "notes_on_hse06": ["At 1 of the 6 sites it lies within the valence band."]}, {"from_charge": "0", "to_charge": "−1", "above_valence_edge_in_hse06_ev": {"mean": 4.45, "standard_deviation": 0.26, "sites": 6}, "below_conduction_edge_in_hse06_ev": {"mean": 0.78, "standard_deviation": 0.21, "sites": 6}, "above_valence_edge_by_site_in_hse06_ev": [4.64, 4.61, 4.14, 4.14, 4.43, 4.73]}, {"from_charge": "−1", "to_charge": "0", "above_valence_edge_in_hse06_ev": {"mean": 2.15, "standard_deviation": 0.23, "sites": 6}, "below_conduction_edge_in_hse06_ev": {"mean": 3.08, "standard_deviation": 0.17, "sites": 6}, "above_valence_edge_by_site_in_hse06_ev": [2.52, 2.15, 1.99, 2.3, 1.95, 1.96]}, {"from_charge": "−1", "to_charge": "−2", "above_valence_edge_in_hse06_ev": {"mean": 6.31, "standard_deviation": 0.13, "sites": 5}, "below_conduction_edge_in_hse06_ev": {"mean": -1.12, "standard_deviation": 0.15, "sites": 5}, "above_valence_edge_by_site_in_hse06_ev": [null, 6.33, 6.5, 6.34, 6.2, 6.18], "notes_on_hse06": ["At 1 of the 6 sites there is no value, as a carrier lay away from the defect, the orbital nearest the gap wasn't the defect's, the changed state wasn't found on it, or a calculation failed. The mean leaves such sites out.", "At 5 of the 6 sites it lies within the conduction band."]}, {"from_charge": "−2", "to_charge": "−1", "above_valence_edge_in_hse06_ev": {"mean": 3.64, "standard_deviation": 0.68, "sites": 6}, "below_conduction_edge_in_hse06_ev": {"mean": 1.58, "standard_deviation": 0.67, "sites": 6}, "above_valence_edge_by_site_in_hse06_ev": [4.28, 2.97, 2.89, 4.29, 3.24, 4.18]}], "u_by_charge_in_hse06_ev": {"0": {"mean": 1.7, "standard_deviation": 0.16, "sites": 6}, "−1": {"mean": 1.66, "standard_deviation": 0.29, "sites": 6}}, "states_in_hse06": [{"charge": "+1", "sites_by_where_its_carriers_lie": {"on or beside the defect": 6}, "sites_where_it_is_the_lowest_of_the_charges_tried_somewhere_in_the_gap": 6, "sites_by_unpaired_electrons": {"0": 5, "2": 1}, "sites_by_element_with_most_spin": {"Rh": 1}, "spin_on_the_added_Rh_where_the_state_has_unpaired_electrons": {"mean": 1.06, "sites": 1}, "bonds_of_the_added_Rh": {"O": {"mean_number": 4.2, "mean_length_angstrom": 1.83}}, "formation_energy_in_r2scan_ev": {"mean": 4.13, "standard_deviation": 0.41, "sites": 6}}, {"charge": "0", "sites_by_where_its_carriers_lie": {"on or beside the defect": 6}, "sites_where_it_is_the_lowest_of_the_charges_tried_somewhere_in_the_gap": 6, "sites_by_unpaired_electrons": {"1": 5, "3": 1}, "sites_by_element_with_most_spin": {"Rh": 6}, "spin_on_the_added_Rh_where_the_state_has_unpaired_electrons": {"mean": 0.83, "standard_deviation": 0.48, "sites": 6}, "bonds_of_the_added_Rh": {"O": {"mean_number": 4.3, "mean_length_angstrom": 1.91}}, "formation_energy_in_r2scan_ev": {"mean": 5.12, "standard_deviation": 0.29, "sites": 6}}, {"charge": "−1", "sites_by_where_its_carriers_lie": {"on or beside the defect": 6}, "sites_where_it_is_the_lowest_of_the_charges_tried_somewhere_in_the_gap": 6, "sites_by_unpaired_electrons": {"0": 3, "2": 3}, "sites_by_element_with_most_spin": {"Rh": 3}, "spin_on_the_added_Rh_where_the_state_has_unpaired_electrons": {"mean": 1.45, "standard_deviation": 0.02, "sites": 3}, "bonds_of_the_added_Rh": {"O": {"mean_number": 4.3, "mean_length_angstrom": 1.98}}, "formation_energy_in_r2scan_ev": {"mean": 7.77, "standard_deviation": 0.31, "sites": 6}}, {"charge": "−2", "sites_by_where_its_carriers_lie": {"on or beside the defect": 6}, "sites_where_it_is_the_lowest_of_the_charges_tried_somewhere_in_the_gap": 3, "sites_by_unpaired_electrons": {"1": 5, "3": 1}, "sites_by_element_with_most_spin": {"Rh": 6}, "spin_on_the_added_Rh_where_the_state_has_unpaired_electrons": {"mean": 1.12, "standard_deviation": 0.63, "sites": 6}, "bonds_of_the_added_Rh": {"O": {"mean_number": 4.0, "mean_length_angstrom": 2.07}}, "formation_energy_in_r2scan_ev": {"mean": 11.94, "standard_deviation": 0.66, "sites": 6}}], "film": {"cells": 6, "atoms_in_a_cell": {"Ge": 36, "O": 72}, "atoms_of_all_its_cells_by_number_of_bonds_in_r2scan": {"Ge": {"4": 215, "5": 1}, "O": {"2": 431, "3": 1}}, "density_in_r2scan_rvv10_g_per_cm3": 3.62, "static_dielectric_constant_in_r2scan": 5.36, "electronic_dielectric_constant_in_r2scan": 2.6, "gap_in_hse06_ev": 5.22, "gap_in_r2scan_ev": 3.94, "cells_found_to_trap_one_hole_stably_with_nothing_added_in_hse06": "6 of 6", "level_of_that_hole_above_valence_edge_in_hse06_ev": {"mean": 0.5, "standard_deviation": 0.11, "sites": 6}, "cells_found_to_trap_one_electron_stably_with_nothing_added_in_hse06": "1 of 6"}, "run_times": ["a batch of r²SCAN relaxations in our DFT code, 112 runs (108 atoms): 17 to 1,408 s each on 16 vCPUs (AMD EPYC, Intel Xeon).", "a batch of r²SCAN single points in our DFT code, 6 runs (108 atoms): 11 to 20 s each on 16 vCPUs (AMD EPYC).", "a batch of HSE06 relaxations in our DFT code, 41 runs (108 atoms): 104 to 4,884 s each on 16 vCPUs (AMD EPYC).", "a batch of HSE06 single points in our DFT code, 12 runs (108 atoms): 38 to 2,330 s each on 16 vCPUs (AMD EPYC)."]}